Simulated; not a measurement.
{"material": "amorphous Hf₀.₉Nb₀.₁O₂.₀₅ on 4H-SiC", "family": "amorphous insulators on GaN and silicon carbide", "design": {"channel": "4H-SiC", "host": "Hf", "guest": "Nb", "share": 0.1, "nitrogen": 0}, "what": "band alignment of amorphous Hf₀.₉Nb₀.₁O₂.₀₅ on 4H-SiC(0001)", "method": "The line-up is the mean of 10 stacks in r²SCAN, and the insulator's edges are the median of 6 vibrating cells in dielectric-dependent PBE0. All were quenched with the learned potential PET-MAD. The channel's edges are HSE06's, with spin–orbit coupling. The code is our DFT code, but for the channel's lattice and spin–orbit shift and the permittivity, which are VASP's. The interfaces are abrupt, with no interlayer. A stack has a gap if r²SCAN gives it over 0.3 eV at its one k-point. The others are averaged in, and the barriers are unsound if they are the majority. The optical permittivity is from r²SCAN in VASP.", "check_against_measurements": {"summary": "Barriers for holes were compared with 18 photoemission values from three groups, mostly of simple oxides on GaN. A change of insulator within one group's values was 0.63 eV off, against 1.03 eV for predicting no change, but among the metal oxides alone it was hardly better than predicting no change. Barriers for electrons failed the same check (1.6 eV off, no better than no change), and oxynitrides, the interface's own dipole and the other properties are unchecked.", "properties": {"barrier for holes": {"bar": "missed, with an error in a change of 0.63 eV, where 0.5 was allowed and predicting no change gives 1.03", "least_change_taken_as_resolved": "0.65 eV"}}, "failed": {"barrier for electrons": "an error in a change of 1.63 eV, against a bar of 0.50 and 1.60 for predicting no change"}}, "known_limit": "Against 12 measured cases on GaN and SiC, ten of this method's conduction edges were within about 0.8 eV, as often high as low. MgO's was about 3 eV too low, and that of an oxide of Al and Ti 1.5 eV too high. So a change in the barrier for electrons between insulators was no better than predicting none.", "caveats": ["By our own rule, a cell is partly crystallised if its cations' strongest Bragg peak is over half a perfect crystal's. Glassy ones have 0.15 to 0.4 of it, and some lie between.", "The hybrid's gaps of these glasses can miss those of real films by about 2 eV either way. Silica's is 9.9 eV against a measured 8.9 (Afanas'ev and Stesmans, 2000), and MgO's barriers on GaN are 2.3 eV for holes and 0.1 for electrons, against a measured 1.2 and 2.8 (Supardan and colleagues, 2019)."], "against_photoemission": "This very pair wasn't compared. In the check's HfO₂ on 4H-SiC, the insulator's conduction edge over the channel's valence edge is 0.23 eV above one group's measured value, and the barrier for holes is 0.57 eV above one group's measured value. This design may miss by another amount.", "percent_of_stacks_with_a_gap": 100.0, "channel_gap_ev": 3.137, "values": {"electron_barrier_ev": 0.755, "hole_barrier_ev": 1.99, "insulator_gap_ev": 5.882, "density_g_cm3": 8.284, "optical_permittivity": 4.141}, "standard_errors_of_sampling": {"electron_barrier_ev": 0.099, "hole_barrier_ev": 0.08, "insulator_gap_ev": 0.097, "density_g_cm3": 0.138, "optical_permittivity": 0.08}, "partly_crystallised_but_counted_with_the_rest": {"stacks": "0 of 10", "cells_of_the_glass": "0 of 6"}, "definitions": "The barrier for holes is the channel's valence edge less the insulator's, and that for electrons is the insulator's conduction edge less the channel's. By our own rule, the glass's valence edge passes over one filled level for every 20 anions, which in oxides usually puts it 0.2 to 0.7 eV under the highest, and with nitrogen can put it further. Its conduction edge passes over up to as many empty levels that are spread over fewer than ten atoms.", "run_times": ["r²SCAN and HSE06 on the channel's crystal in our DFT code (8 atoms): 8 s on 16 vCPUs (Intel Xeon).", "melt, quench and vibrations of the glass with PET-MAD, 6 runs (110 atoms): 1,547 to 1,748 s each on 4 vCPUs (AMD EPYC).", "r²SCAN relaxation of the glass in our DFT code, 6 runs (110 atoms): 543 to 1,457 s each on 16 vCPUs (Intel Xeon).", "levels of the glass in our DFT code, once with HSE06 and twice with dielectric-dependent PBE0, 6 runs (110 atoms): 823 to 1,585 s each on 16 vCPUs (Intel Xeon).", "melt and quench of the insulator on the channel with PET-MAD, 10 runs (290 atoms): 942 to 1,781 s each on 16 vCPUs (AMD EPYC, Intel Xeon).", "r²SCAN relaxation of the stack in our DFT code, 10 runs (386 atoms): 286 to 1,109 s each on 16 vCPUs (Intel Xeon)."]}